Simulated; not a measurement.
{"formula": "Ti4InSb", "space_group": "C2/m", "property": "magnetocrystalline anisotropy and orbital moments", "method": {"name": "r²SCAN with spin–orbit coupling, in the projected form, by second variation, summed by tetrahedra, without the spins' canting", "program": "dft", "known_error": "On 20 ferromagnetic metals in our tests, given their measured structures and orders, it had the measured easy direction for 16 and the anisotropy constant within a factor of two for 10, but another order can reverse its sign. r²SCAN has no unique form for spins that can tilt. On 60 random magnets with small cells, in the DFT code but with smearing, older PAW data and coarser k-meshes, the spin–orbit part in its multicollinear form, which we trust less, differed from the projected form's by a median of 21%, and had the other sign for 6."}, "notes": ["The anisotropy is for 0 K, and includes the dipolar energy. We haven't tested the orbital moments against measurements."], "caution": "The crystal's structure or ground state is in some doubt; see the notes after the results.", "structure": {"cell": {"a": 9.786, "b": 3.629, "c": 6.589, "beta": 109.74}, "sites": [["Ti", "4i", 0.3289, 0, 0.1659], ["Ti", "4i", 0.3284, 0, 0.663], ["In", "2a", 0, 0, 0], ["Sb", "2c", 0, 0, 0.5]], "relaxed_in": "r²SCAN", "starting_structure": "a calculated one from the Alexandria database"}, "values": {"anisotropy_constant_MJ_per_m3": 0.041, "anisotropy_energy_meV_per_magnetic_atom": 0.0071, "easy_axis": "[−0.03 1 0.30]", "hard_axis": "[0.25 1 −0.80]", "direction_is_clear_of_the_k_point_error": true, "orbital_moments_μB": {"spins along [−0.03 1 0.30]": {"Ti1": -0.015, "Ti2": -0.013}, "spins along [1 −0.29 0.94]": {"Ti1": -0.012, "Ti2": -0.008}}}, "ground_state": {"method": "r²SCAN", "program": "dft", "energy_above_hull_meV_per_atom": 61, "magnetic_order": "antiferromagnetic"}, "notes_on_the_results": {"notes": ["In the calculated order, spins are opposed in half of the Ti2–Ti2 pairs at 2.83 Å and in half of the Ti1–Ti2 pairs at 2.85 Å. An element's sites are numbered as they come in the structure. The real crystal's pattern can be another.", "Spin–orbit coupling is added to the collinear state by second variation. In r²SCAN the spin moments within atomic spheres are Ti1 ±0.63, Ti2 ±0.53 μB.", "The easiest direction is [−0.03 1 0.30]. Spins along [1 −0.29 0.94] cost 0.0071 meV per magnetic atom more, and along [0.25 1 −0.80], the hardest, 0.0088. The barrier between the first two is K = 0.041 MJ/m³, to within about 0.004 from the k-points and how they are summed. The order has less symmetry than the crystal, and this is for the domain whose spins are reversed by the shortest step along [110] and kept by that along [1 −1 0].", "In meV per magnetic atom, the energy along [1 −0.29 0.94] less that along [−0.03 1 0.30] is made of +0.0086 from spin–orbit coupling in second variation with smearing, +0.0013 from removing the smearing and −0.0029 from the dipolar fields between the atoms (without a sample's shape). Half the change in each element's spin–orbit energy is Ti +0.0092, In +0.0005, Sb −0.0011. That splits what two elements cause together equally between them, and would add up to the first part if second order were exact.", "Orbital moments are means over a site's atoms, projected on orthogonalised (Löwdin) atomic orbitals, in second variation, and positive where parallel to the atom's spin.", "The dipolar part is summed over the spin density of the run without spin–orbit coupling. It leaves out each atom's field on itself, taking an atom to be all the points that lie nearest to it.", "In its projected form, r²SCAN sees the spin density only along the direction that is being tested, so a tilt of the spins away from that direction has no exchange field. Symmetry lets the spins cant when they lie along some of these directions. The projected form leaves out the energy of that canting, which can exceed the whole anisotropy, and reverse its sign.", "The finest k-mesh has 1,680 points. The directions' energies are summed on it by tetrahedra, which have no smearing but converge more slowly with the k-mesh. The density, the spin and orbital moments and the elements' shares have a Gaussian smearing of 0.1 eV. The PAW data and the cutoff, of 396 eV, are the defaults of the DFT code.", "The remaining notes are on the crystal's structure and ground state.", "DFT often gives a metal weak moments that the real one lacks, so this one's may not be real.", "In its magnetic order, a distortion strains the crystal by up to 0.7%, which is averaged out in the structure that is given."]}, "run_times": {"this_property": ["r²SCAN single point (12 atoms, 210 k-points, spin-polarised): 36 s on 8 vCPUs (Intel Xeon).", "NumPy and SciPy, dipolar sum over the spin density: 4 s on 8 vCPUs (Intel Xeon).", "r²SCAN single point with force-theorem magnetic anisotropy, continued from the converged state (12 atoms, 210 k-points, 1,680-point k-mesh for the non-self-consistent bands, spin-polarised): 9.0 min on 8 vCPUs (Intel Xeon).", "Together these used 78 vCPU-minutes."]}}